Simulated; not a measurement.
{"fragment": "CH3N(CH3)CH2CH", "formula": "C4H9N", "face": "CoSi₂(110)", "about": "Part of a network of reactions for the thermal atomic layer deposition of CoSi2 on itself. The slab was cut from the crystal at rev-vdW-DF2's lattice (a = 5.349 Å), and is 7.6 Å thick, with its lowest 60% of atoms held and Co and Si outermost. In rev-vdW-DF2 its surface energy is 16% above that of the lowest face that was tried, (111), at chemical potentials midway between those of the film's equilibria with its two neighbouring solids. In rev-vdW-DF2's tests of this slab with Cl, CO and an adatom, a finer k-mesh than the energies' moved an energy of adsorption by up to 0.03 eV (1.8%), a wider cell (where the site was the same) by 0.02 eV (1.3%), and more held layers by 0.03 eV (1.8%), where the percentages are of those energies' mean size.", "method": "Plane-wave PAW DFT. rev-vdW-DF2 made the structures and vibrations, from starts that learned potentials proposed, and r²SCAN+rVV10, optB88-vdW and RPBE are single points on those structures. optB88-vdW is close kin to rev-vdW-DF2, so their agreement shows little, and RPBE has no dispersion, so it binds large fragments too weakly. A star marks what is adsorbed. Each fragment is alone in its cell on a clean face, where a film that grows is crowded and rough. Energies are electronic, with no zero-point energy unless they say so. The slab is Co30Si60, with its lowest 54 atoms held, in a cell of 1.21 nm² by 25 Å, with a dipole correction. Its k-mesh is 2×2 shifted for structures and 3×3 shifted for energies, which are extrapolated from a Gaussian smearing of 0.2 eV. Each energy had a search for lower electronic states. rev-vdW-DF2's also tested for a magnet, and the other methods have spin only where it found one. Free molecules and solids were relaxed in rev-vdW-DF2 too, in cells and meshes of their own, and each method has one cutoff for them and the slab. Atoms count as bonded within 1.22 times the sum of their covalent radii plus 0.1 Å, and hollows of different stacking aren't told apart. Wavenumbers are with the slab held still, so by the reduced mass the stretch of a bond to one of its atoms is too low, by up to about half where that atom is much the lighter.", "search": "The learned potential PET-MAD relaxed 112 starts, which were made by docking it at random sites. It then tried 96 changes to the lowest. Another learned potential relaxed 144 more starts. DFT relaxed 2 of the proposed structures.", "known_errors": ["Against 9 binding energies of H, O and small molecules on Ru, Rh and Ir, derived from measurements, the mean absolute error was 0.33 eV (29% of the mean size) in rev-vdW-DF2, 0.49 (43%) in r²SCAN+rVV10, 0.33 (29%) in optB88-vdW and 0.29 (25%) in RPBE. In rev-vdW-DF2, all of them were too strong. RPBE's error is mostly that of NH₃ and two alkanes, which it binds too weakly or not at all. In rev-vdW-DF2, 7 differences between them of over 0.2 eV (0.61 on average) were 25% off, and 100% had the right sign. So rev-vdW-DF2 missed our pass mark (0.2 eV and 25%, with differences under 50% off and 85% right in sign). Trends between faces are barely tested. No measured case had a halogen, a precursor or a large ligand, or was on Mo or a compound.", "A random 75 early fragments were searched again, about three times as hard and from another seed. In rev-vdW-DF2 that found a state over 0.1 eV lower (3% of a mean formation energy) in 6 of them, by at most 0.8 eV. The larger ones among them had had about 50 to 65 starts on PET-MAD, where later ones have 112."], "first_starts_that_became_something_else_on_PET-MAD": {"CH3N(CH3)CHCH2*": 5, "cyclo[CH2CHN(CH3)2]*": 1}, "formation_energy_eV": {"reaction": "4 CH4(g) + NH3(g) → CH3N(CH3)CH2CH* + 5 H2(g)", "rev-vdW-DF2": 2.64, "r²SCAN+rVV10": 2.92, "optB88-vdW": 2.57, "RPBE": 4.53, "range": "1.96 eV, 62% of their mean size (0.35 eV without RPBE)", "signs": "agree"}, "in_rev-vdW-DF2": {"bonded": "C to 2 Si; N to 1 Co", "bonds_to_the_slab_Å": {"C1–Si(s)": [1.92, 1.96], "N6–Co(s)": [2.19]}, "own_bonds_Å": {"C1–C3": 1.52, "C3–N6": 1.51, "N6–C7": 1.48, "N6–C11": 1.48}, "bader_charge_e": -1.13, "bader_charges_e": {"C1": -1.22, "C3": 0.28, "N6": -0.91, "C7": 0.29, "C11": 0.29}, "work_function_eV": {"clean": 5.09, "with_it": 4.17}, "d_band_centre_of_the_bonded_atoms_when_clean_eV": -1.17, "largest_move_of_a_slab_atom_Å": 0.22, "wavenumbers_cm-1": "92 130 155 202 242 283 290 347 422 434 476 517 598 804 865 901 935 994 1022 1081 1104 1145 1189 1205 1257 1321 1383 1408 1420 1423 1433 1442 1450 2882 2901 2907 2937 2968 2996 2997 3035 3038", "poses_and_their_eV_above_it_on_the_structures_mesh": [["C to 2 Si; N to 1 Co", 0.0], ["C to 1 Co and 1 Si; N to 1 Co", 0.39]], "structure_Å": "C1 0.00 0.00 1.36; H2 0.28 -0.90 1.93; C3 -0.12 1.24 2.23; H4 -0.91 1.91 1.86; H5 -0.37 0.97 3.28; N6 1.15 2.07 2.26; C7 0.88 3.29 3.05; H8 1.78 3.92 3.07; H9 0.05 3.86 2.60; H10 0.61 3.02 4.09; C11 2.20 1.32 2.98; H12 1.87 1.10 4.01; H13 3.12 1.92 3.00; H14 2.42 0.37 2.46; Si(s) -1.38 -0.50 0.06; Si(s) 1.22 0.29 -0.09; Co(s) 1.73 2.58 0.21"}, "run_times": ["a search for a fragment's poses with the learned potential PET-MAD (104 atoms): 587 s on 16 vCPUs (Intel Xeon).", "relaxations with a learned potential, and not DFT (104 atoms): 31 s on one shared H100.", "rev-vdW-DF2 relaxation of a slab, 3 runs (90 to 104 atoms): 25 to 205 s each on 16 vCPUs (AMD EPYC, Intel Xeon).", "rev-vdW-DF2 single point on a slab, with a search for lower electronic states, 3 runs (90 to 104 atoms): 59 to 470 s each on 16 vCPUs (AMD EPYC, Intel Xeon).", "r²SCAN+rVV10 single point on a slab, with a search for lower electronic states, 2 runs (90 to 104 atoms): 132 to 148 s each on 16 vCPUs (AMD EPYC).", "optB88-vdW single point on a slab, with a search for lower electronic states, 2 runs (90 to 104 atoms): 154 to 156 s each on 16 vCPUs (Intel Xeon).", "RPBE single point on a slab, with a search for lower electronic states, 2 runs (90 to 104 atoms): 33 to 38 s each on 16 vCPUs (AMD EPYC).", "rev-vdW-DF2 force constants of an adsorbate by finite differences in the DFT code, 3 runs (104 atoms): 491 to 599 s each on 16 vCPUs (AMD EPYC, Intel Xeon)."]}